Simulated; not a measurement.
{"formula": "Ba2MnInSe5", "space_group": "Cmc2_1", "property": "magnetic moments under pressure", "method": {"name": "r²SCAN+rVV10, from cells of slightly less and more volume with the shape and atoms relaxed, at 0 K", "program": "dft", "known_error": "In our tests of r²SCAN on three strongly magnetic metals, the net moment's fall with pressure was within 12% of the measured one in two of them, but three times too small in YFe₂, and in 29 crystals whose d ln m/d ln V was 1 or more, another meta-GGA found no magnetic order in half, and typically differed by a factor of two in the rest."}, "notes": ["The remaining notes are on the crystal's structure and ground state.", "Without a U, r²SCAN+rVV10 can turn an insulating sulfide or selenide with moments into a metal, as r²SCAN did GaV₄S₈ in our tests, though most such metals had no gap in HSE06 either.", "r²SCAN+rVV10 can give a metal moments that are too large, or that the real one lacks, and can choose the wrong order."], "values": {"log_moment_slope_with_log_volume": 0.15, "hydrostatic_bulk_modulus_GPa": 40.0}, "structure": {"cell": {"a": 4.217, "b": 18.743, "c": 12.894}, "sites": [["Ba", "4a", 0, 0.1183, 0], ["Ba", "4a", 0, 0.1271, 0.3726], ["Mn", "4a", 0, 0.4402, 0.2517], ["In", "4a", 0, 0.2121, 0.6631], ["Se", "4a", 0, 0.0487, 0.6545], ["Se", "4a", 0, 0.2921, 0.0253], ["Se", "4a", 0, 0.3131, 0.3111], ["Se", "4a", 0, 0.3515, 0.6851], ["Se", "4a", 0, 0.5, 0.4162]], "relaxed_in": "r²SCAN+rVV10", "starting_structure": "a calculated one from the Alexandria database"}, "ground_state": {"method": "r²SCAN+rVV10", "program": "dft", "energy_above_hull_meV_per_atom": 80, "magnetic_order": "ferromagnetic"}, "notes_on_the_results": {"notes": ["With 2% less and more volume (steps of 0.02 in ln V), and the shape and atoms relaxed, in the same magnetic order, the pressure changes by +0.84 and −0.76 GPa, which is a bulk modulus of 40.0 GPa. Each 1% of volume changes a by 0.19%, b by 0.48% and c by 0.33%.", "The integral of the spin density's size, which is 0.52 μB per atom, changes by −0.29% when squeezed and by +0.30% when stretched, so d ln m/d ln V is 0.15. The net moment doesn't change."]}, "run_times": {"this_property": ["r²SCAN+rVV10 relaxation in a fixed cell, 8 runs (18 atoms, 180 k-points, spin-polarised): from 79 s (3 steps) to 5.6 min (6 steps) on 16 vCPUs, summing to 26 min."]}}